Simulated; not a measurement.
{"formula": "Ti", "space_group": "P6/mmm", "property": "lattice thermal conductivity", "of": {"temperature_K": 300}, "method": {"name": "the phonons' Boltzmann equation with three-phonon, four-phonon and isotope scattering but none by electrons, and wave-like tunnelling between branches, on forces from r²SCAN", "program": "The DFT code, phono3py 4.13 and FourPhonon 1.3, with our own scripts for the force constants", "known_error": "In our test on six metals, against the lattice's part in published calculations that have the electrons' scattering, three came within 15% and three were about 2 to 4 times too high, and four carbides and nitrides that we checked for their high values were 4 to 9 times too high."}, "notes": ["The conductivity is a mean over directions, for the perfect lattice as it is at 0 K, whether or not that survives to this temperature.", "The force constants were fitted to the forces in 78 randomly displaced supercells.", "In r²SCAN the crystal has no gap, or one of under 0.1 eV. Heat that electrons carry, which is most of a good metal's, is left out, and so is their scattering of phonons. In our test, InAs, InSb and black phosphorus, whose calculated gaps are under 0.1 eV, came within 13% of their measured conductivities. Cu, TiC and θ-TaN came within 15% of the lattice's part in published calculations that have that scattering, but W was 4 times as high. Al was about 2 to 3.5 times as high as published even without it.", "The strongest bonds set the cubic forces' share, which says little of a loosely held atom.", "The carriers' medians are weighted by the heat that each mode carries, and that of the free path needn't be the product of the other two. These medians follow whichever modes still carry the heat, so more scattering can raise them.", "The carriers' speed along a direction is only its part that way, and the figures that name no direction are of the mean.", "Branches are counted from the lowest at each wavevector.", "The phonons' mesh has 5,625 wavevectors, and a listed mode's share of the heat is that of all its equivalent wavevectors together. The modes nearest Γ also stand for the longer waves that the mesh misses, so their shares, and those of the lowest frequencies, depend on the mesh.", "Tunnelling between branches is in the conductivity, and is left out of the shares of the heat and of the medians. Tunnelling isn't calculated again for any figure in grains, with one isotope or without four-phonon scattering.", "The grains' walls are taken to scatter every phonon.", "The heat capacity and the diffusivity too are the vibrations' alone.", "The supercells' electrons are smeared by 0.2 eV, which weakens any anomaly that comes from the Fermi surface.", "Wavevectors q are in the reciprocal axes of the conventional cell."], "values": {"conductivity_W_per_m_K": 19, "conductivity_by_axis_W_per_m_K": {"a": 13, "b": 13, "c": 32}, "isotopically_pure_conductivity_W_per_m_K": 21, "conductivity_in_100_nm_grains_W_per_m_K": 14, "lattice_thermal_diffusivity_mm2_per_s": 8.5, "isochoric_heat_capacity_MJ_per_m3_K": 2.26, "heat_carriers": {"median_free_path_nm": 29, "median_speed_km_per_s": 3.3, "median_lifetime_ps": 8.7, "percent_of_heat_capacity_that_carries_half_the_heat": 5.7}, "heat_carriers_along_the_best_direction": {"median_speed_km_per_s": 3.1, "median_lifetime_ps": 9.6, "percent_of_heat_capacity_that_carries_half_the_heat": 3.5}, "heat_carriers_along_the_worst_direction": {"median_speed_km_per_s": 2.2, "median_lifetime_ps": 7.7, "percent_of_heat_capacity_that_carries_half_the_heat": 2.8}, "frequency_below_which_heat_is_carried_cm-1": {"50%": 170, "90%": 230}, "percent_of_heat_by_frequency_cm-1": {"0 to 25": 4, "25 to 50": 10, "50 to 75": 5, "75 to 100": 7, "100 to 125": 7, "125 to 150": 8, "150 to 175": 12, "175 to 200": 20, "200 to 225": 15, "225 to 250": 7, "over 250": 5}, "percent_of_heat_by_branch": {"1": 9, "2": 17, "3": 19, "4": 11, "5": 14, "6": 15, "7 to 9": 16}, "modes_that_carry_the_most_heat": [{"branch": 3, "at": "q = (1/15, 0, 1/25)", "equivalent_wavevectors": 12, "frequency_cm-1": 47, "speed_km_per_s": 6.4, "lifetime_ps": 35, "percent_of_heat": 2.0}, {"branch": 3, "at": "q = (1/15, 0, 0)", "equivalent_wavevectors": 6, "frequency_cm-1": 36, "speed_km_per_s": 6.4, "lifetime_ps": 48, "percent_of_heat": 1.7}, {"branch": 3, "at": "q = (0, 0, 1/25)", "equivalent_wavevectors": 2, "frequency_cm-1": 35, "speed_km_per_s": 7.4, "lifetime_ps": 120, "percent_of_heat": 1.7}, {"branch": 2, "at": "q = (1/15, 0, 1/25)", "equivalent_wavevectors": 12, "frequency_cm-1": 31, "speed_km_per_s": 4.2, "lifetime_ps": 58, "percent_of_heat": 1.4}, {"branch": 3, "at": "q = (1/15, 0, 2/25)", "equivalent_wavevectors": 12, "frequency_cm-1": 75, "speed_km_per_s": 6.7, "lifetime_ps": 28, "percent_of_heat": 1.4}, {"branch": 2, "at": "q = (1/15, 0, 0)", "equivalent_wavevectors": 6, "frequency_cm-1": 20, "speed_km_per_s": 3.6, "lifetime_ps": 100, "percent_of_heat": 1.1}, {"branch": 1, "at": "q = (1/15, 0, 1/25)", "equivalent_wavevectors": 12, "frequency_cm-1": 25, "speed_km_per_s": 3.4, "lifetime_ps": 51, "percent_of_heat": 0.9}, {"branch": 1, "at": "q = (1/15, 0, 0)", "equivalent_wavevectors": 6, "frequency_cm-1": 19, "speed_km_per_s": 3.3, "lifetime_ps": 93, "percent_of_heat": 0.9}], "heat_capacity_weighted_anharmonic_linewidth_percent_of_frequency": 1.0, "cubic_forces_at_classical_thermal_displacements_percent_of_harmonic": 13, "four_phonon_percent_of_heat_carrying_phonons_scattering": 15, "tunnelling_percent_of_conductivity": 1}, "measured": ["Measured on Ti (α (hcp), P63/mmc): thermal conductivity 22 W/(m K) (300 K).", "Measured on Ti (hexagonal, P63/mmc): thermal conductivity 21.9 W/(m K) (298 K).", "Measured on Ti (P63/mmc): thermal conductivity 22 W/(m K) (273 K).", "Measured on Ti (hcp, P63/mmc): thermal conductivity 21.9 W/(m K).", "Measured on Ti (α (hcp), P63/mmc): thermal conductivity 21.9 W/(m K) (300 K)."], "structure": {"cell": {"a": 4.568, "c": 2.825}, "sites": [["Ti", "1a", 0, 0, 0], ["Ti", "2d", "1/3", "2/3", 0.5]], "relaxed_in": "r²SCAN", "starting_structure": "a calculated one from the Materials Project"}, "ground_state": {"method": "r²SCAN", "program": "dft", "energy_above_hull_meV_per_atom": 6, "magnetic_order": "none"}, "notes_on_the_results": {"notes": ["The conductivity would be 21% higher without four-phonon scattering, and 5% lower in the relaxation-time approximation.", "Our own correction for the longest sound waves, which phono3py's mesh samples poorly, gives 4% of the conductivity.", "A separate calculation of its harmonic spectrum, by frozen waves, found no imaginary mode at its own wavevectors.", "The remaining notes are on the crystal's structure and ground state.", "The crystal lies 6 meV per atom above another structure of this formula, one from the Materials Project in space group P6/mmm, which starts out like this one and relaxes to a lower minimum."]}, "run_times": {"this_property": ["Drawing of randomly displaced supercells: 1 s on 4 vCPUs (AMD EPYC).", "r²SCAN single point, 82 runs: from 9 s (18 atoms, 60 k-points) to 1.8 min (30 atoms, 80 k-points) on 16 vCPUs, summing to 38 min.", "phono3py and FourPhonon, phonon Boltzmann transport with three-phonon scattering and randomly sampled four-phonon processes, after a fit of force constants to given forces (3 atoms, 5,625 three-phonon q-points): 6.1 min on 16 vCPUs (AMD EPYC).", "Together these used 12 vCPU-hours."]}}